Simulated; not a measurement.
{"formula": "SrCoPdGe2", "space_group": "I-4m2", "property": "Bader charges", "method": {"name": "r²SCAN, with Bader's analysis of the density", "program": "our DFT code", "known_error": "In our tests on over 100 crystals, our DFT code's and VASP's mean charges of an element differed by 0.01 e in the median, and by about 0.3 e at most, in perchlorates, where our DFT code's match a calculation with all the electrons."}, "notes": ["A Bader charge is not an oxidation state: in a salt it's usually smaller, and in an alloy it also counts how the atoms share the space.", "Our own script averages the atoms' charges, and gives any maximum of the density on a bond between two like atoms of a non-metal or metalloid to those atoms.", "Electrons between the atoms, as in an electride, count as an atom's unless the density has a maximum there.", "The remaining notes are on the crystal's structure and ground state.", "r²SCAN puts the magnetic metals Cr, Fe and Co too low in energy beside many of their compounds, so one that has been made can seem unstable, most of all where that element is among its competing phases.", "r²SCAN can give a metal moments that are too large, or that the real one lacks, and can choose the wrong order."], "structure": {"cell": {"a": 4.25, "c": 10.505}, "sites": [["Sr", "2a", 0, 0, 0], ["Co", "2c", 0, 0.5, 0.25], ["Pd", "2d", 0, 0.5, 0.75], ["Ge", "4e", 0, 0, 0.3665]], "relaxed_in": "r²SCAN", "starting_structure": "a calculated one from the Alexandria database"}, "values": {"mean_charges_e": {"Sr": 1.4, "Co": -0.02, "Pd": -0.69, "Ge": -0.34}, "mean_basin_volumes_Å3": {"Sr": 18.0, "Co": 15.2, "Pd": 20.4, "Ge": 20.6}}, "ground_state": {"method": "r²SCAN", "program": "our DFT code", "energy_above_hull_meV_per_atom": 26, "magnetic_order": "antiferromagnetic"}, "run_times": {"this_property": ["Our DFT code, r²SCAN single point with Bader charges (10 atoms, 448 k-points, spin-polarised): 60 s on 16 vCPUs (AMD EPYC)."]}}